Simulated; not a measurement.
{"formula": "TlInICl", "space_group": "R3m", "property": "relaxed structure and formation energy", "method": {"name": "r²SCAN+rVV10", "program": "our DFT code"}, "notes": ["A learned potential took the relaxation's first steps, and DFT finished it. No distortion of lower symmetry was looked for, except any that an order of spins or orbitals brings, so the crystal may be unstable against one.", "The values with spin–orbit coupling rest on a further run, with no atom moved. All the others leave it out. In our tests on six compounds, our DFT code and VASP differed by 0.01 eV per atom on average in the coupling's effect on the formation energy.", "The hull is built from a list of measured and predicted phases of these elements, in the same method. Most of those were relaxed by a learned potential and then loosely by DFT, which in a few left the potential's cell as it was.", "Without spin–orbit coupling, which lowers free atoms of Tl, Pb, Bi and Po, the cohesive energy is too high.", "The formation energy is relative to hcp Tl, fcc In, solid I₂ and Cl₂ molecules.", "Our list of phases has no other structure of this formula, so none was compared.", "Without spin–orbit coupling, the gap in r²SCAN+rVV10 of a halide of Tl or Pb is typically about 10% too narrow.", "With spin–orbit coupling a gap in r²SCAN+rVV10 is usually too narrow, so it needn't be nearer the real one than the gap without."], "structure": {"cell": {"a": 4.523, "c": 24.493}, "sites": [["Tl", "3a", 0, 0, 0], ["In", "3a", 0, 0, 0.1501], ["I", "3a", 0, 0, 0.5732], ["Cl", "3a", 0, 0, 0.7432]], "relaxed_in": "r²SCAN+rVV10", "before_relaxation": {"source": "a calculated one from the Alexandria database", "space_group": "R3m", "cell": {"a": 4.666, "c": 24.552}, "sites": [["Tl", "3a", 0, 0, 0], ["In", "3a", 0, 0, 0.1512], ["I", "3a", 0, 0, 0.5745], ["Cl", "3a", 0, 0, 0.7454]]}}, "values": {"formation_energy_eV_per_atom": -0.792, "energy_above_hull_meV_per_atom": 86, "cohesive_energy_eV_per_atom": 2.73, "band_gap_eV": 1.66, "gap_is_direct": false, "least_direct_gap_eV": 1.79, "density_g_per_cm3": 5.53, "volume_Å3_per_atom": 36.16, "magnetic_order": "none", "formation_energy_with_spin_orbit_eV_per_atom": -0.743, "band_gap_with_spin_orbit_eV": 1.48, "least_direct_gap_with_spin_orbit_eV": 1.62, "dimensions_of_bonding": 3, "is_polar": true, "nearest_neighbours_Å": {"In–Cl": 3.17, "Tl–Cl": 3.21, "In–I": 3.41}, "neighbours": {"Tl": "3 Cl at 3.21 Å, 3 I at 3.47 Å and 1 In at 3.68 Å [TlCl₃I₃ trigonal prism]", "In": "3 Cl at 3.17 Å, 3 I at 3.41 Å and 1 Tl at 3.68 Å [InCl₃I₃ octahedron, angles 83 to 93°]", "I": "3 In at 3.41 Å and 3 Tl at 3.47 Å", "Cl": "3 In at 3.17 Å and 3 Tl at 3.21 Å"}, "lowest_mixture_of_other_formulas": [{"formula": "Tl3InCl6", "space_group": "P4_2/m", "share_of_atoms": 0.417, "formation_energy_eV_per_atom": -1.358, "structure_is_by_analogy": true}, {"formula": "InI", "space_group": "Cmcm", "share_of_atoms": 0.25, "formation_energy_eV_per_atom": -0.522, "structure_is_from": "the Materials Project"}, {"formula": "TlI", "space_group": "Cmcm", "share_of_atoms": 0.25, "formation_energy_eV_per_atom": -0.724, "structure_is_from": "the Materials Project"}, {"formula": "In", "share_of_atoms": 0.083}], "energy_above_that_mixture_meV_per_atom": 86}, "notes_on_the_results": {"notes": ["Through its 3 I and 3 Cl, Tl shares a face with 1 In, edges with 6 Tl and 3 In, and corners with 9 In. Through its 3 I and 3 Cl, In shares a face with 1 Tl, edges with 3 Tl and 6 In, and corners with 9 Tl.", "No moments survive from a start with parallel spins.", "The band gap is indirect, from Γ to the zone-boundary point k = (0.5, 0, 0.5). The least direct gap lies at Γ. Here k is in the reciprocal axes of the conventional cell."], "on_the_method": {"known_error": "On compounds with a large volume per atom in our tests, it missed measured formation enthalpies by 0.06 eV per atom and volumes by 1.7% on average. Its competing phases and elements may have used any of our builds. Put on one zero, their energies agreed within 0.13 meV per atom in nine of ten, but about one magnetic run in fifty ended in another state."}}, "run_times": {"relaxation_and_ground_state": ["The learned potential PET-MAD, first guess at the structure, which DFT may not use (4 atoms): 8 s on 4 vCPUs (AMD EPYC).", "Our DFT code, r²SCAN+rVV10 single point, 2 runs (4 atoms): 6 s (49 k-points) and 10 s (64 k-points, spin-polarised) on 4 vCPUs (Intel Xeon).", "Our DFT code, r²SCAN+rVV10 relaxation, 2 runs (4 atoms): 14 s (64 k-points, 7 steps) and 15 s (256 k-points, 3 steps) on 4 vCPUs (Intel Xeon).", "Our DFT code, r²SCAN+rVV10 single point with band energies, 2 runs (4 atoms, 64 k-points): 6 s (bands at 9 k-points) and 14 s (bands at 48 k-points) on 4 vCPUs (Intel Xeon).", "Our DFT code, r²SCAN+rVV10+SOC single point with band energies (4 atoms, 49 k-points, bands at 9 k-points): 8 s on 4 vCPUs (AMD EPYC).", "Our DFT code, r²SCAN+rVV10+SOC single point with band energies (4 atoms, 49 k-points, with a search for the band edges over many further k-points): 8 s on 16 vCPUs (Intel Xeon).", "Together these used 7.5 vCPU-minutes."]}}